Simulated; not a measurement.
{"formula": "BaCa2Ga2", "space_group": "I4/mmm", "property": "Bader charges", "method": {"name": "r²SCAN, with Bader's analysis of the density", "program": "our DFT code", "known_error": "In our tests on over 100 crystals, our DFT code's and VASP's mean charges of an element differed by 0.01 e in the median, and by about 0.3 e at most, in perchlorates, where our DFT code's match a calculation with all the electrons."}, "notes": ["A Bader charge is not an oxidation state: in a salt it's usually smaller, and in an alloy it also counts how the atoms share the space.", "Our own script averages the atoms' charges, and gives any maximum of the density on a bond between two like atoms of a non-metal or metalloid to those atoms.", "Electrons between the atoms, as in an electride, count as an atom's unless the density has a maximum there."], "values": {"mean_charges_e": {"Ba": 1.12, "Ca": 1.19, "Ga": -1.76}, "mean_basin_volumes_Å3": {"Ba": 33.9, "Ca": 18.6, "Ga": 46.3}}, "structure": {"cell": {"a": 5.12, "c": 12.487}, "sites": [["Ba", "2a", 0, 0, 0], ["Ca", "4d", 0, 0.5, 0.25], ["Ga", "4e", 0, 0, 0.4014]], "relaxed_in": "r²SCAN", "starting_structure": "a calculated one from the Open Quantum Materials Database"}, "ground_state": {"method": "r²SCAN", "program": "our DFT code", "energy_above_hull_meV_per_atom": 85, "magnetic_order": "none"}, "run_times": {"this_property": ["Our DFT code, r²SCAN single point with Bader charges (5 atoms, 576 k-points): 22 s on 4 vCPUs (Intel Xeon)."]}}